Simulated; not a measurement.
{"material": "amorphous Sn₀.₆Zr₀.₄O₂ on 4H-SiC", "family": "amorphous insulators on GaN and silicon carbide", "design": {"channel": "4H-SiC", "host": "Sn", "guest": "Zr", "share": 0.4, "nitrogen": 0}, "what": "one cell of amorphous Sn₀.₆Zr₀.₄O₂", "formula": "Sn21Zr14O70", "method": "Quenched from the melt with the learned potential PET-MAD, which also gave the vibrations, and relaxed with its cell in r²SCAN (our DFT code). The gap with vibrations is from one snapshot, so its difference from the gap at rest is noisy. A gap is at Γ. It passes over one filled level for every 20 anions, and up to as many empty ones that are spread over fewer than ten atoms. The optical permittivity is from r²SCAN in VASP.", "check_against_measurements": {"summary": "Barriers for holes were compared with 18 photoemission values from three groups, mostly of simple oxides on GaN. A change of insulator within one group's values was 0.63 eV off, against 1.03 eV for predicting no change, but among the metal oxides alone it was hardly better than predicting no change. Barriers for electrons failed the same check (1.6 eV off, no better than no change), and oxynitrides, the interface's own dipole and the other properties are unchecked.", "properties": {"barrier for holes": {"bar": "missed, with an error in a change of 0.63 eV, where 0.5 was allowed and predicting no change gives 1.03", "least_change_taken_as_resolved": "0.65 eV"}}, "failed": {"barrier for electrons": "an error in a change of 1.63 eV, against a bar of 0.50 and 1.60 for predicting no change"}}, "known_limit": "Against 12 measured cases on GaN and SiC, ten of this method's conduction edges were within about 0.8 eV, as often high as low. MgO's was about 3 eV too low, and that of an oxide of Al and Ti 1.5 eV too high. So a change in the barrier for electrons between insulators was no better than predicting none.", "caveats": ["By our own rule, a cell is partly crystallised if its cations' strongest Bragg peak is over half a perfect crystal's. Glassy ones have 0.15 to 0.4 of it, and some lie between.", "The hybrid's gaps of these glasses can miss those of real films by about 2 eV either way. Silica's is 9.9 eV against a measured 8.9 (Afanas'ev and Stesmans, 2000), and MgO's barriers on GaN are 2.3 eV for holes and 0.1 for electrons, against a measured 1.2 and 2.8 (Supardan and colleagues, 2019)."], "quench_ps": 13.8, "partly_crystallised": false, "density_g_cm3": 5.366, "optical_permittivity_zz": 3.862, "gap_ev": {"r2scan": 2.637, "hse06": 3.643, "dielectric_dependent_pbe0": 4.472, "dielectric_dependent_pbe0_with_vibrations": 4.113}, "cations": {"Sn": {"anions_around": 5.524, "median_bond_angstrom": 2.045}, "Zr": {"anions_around": 6.357, "median_bond_angstrom": 2.148}}, "largest_force_left_ev_angstrom": 0.028, "structure_from_learned_potential": {"lattice_angstrom": [[11.527, 0.0, 0.0], [0.0, 11.527, 0.0], [0.0, 0.0, 11.527]], "sites_fractional": [["O", 0.8996, 0.6425, 0.7101], ["Sn", 0.1498, 0.1498, 0.2216], ["Sn", 0.3166, 0.3553, 0.289], ["O", 0.4248, 0.9469, 0.6805], ["Sn", 0.8446, 0.3108, 0.2958], ["O", 0.7242, 0.8222, 0.5825], ["O", 0.287, 0.2371, 0.1707], ["Sn", 0.0942, 0.4292, 0.4375], ["O", 0.1171, 0.7421, 0.7869], ["O", 0.616, 0.8202, 0.0057], ["Sn", 0.8011, 0.7924, 0.743], ["O", 0.9543, 0.7745, 0.2788], ["O", 0.6016, 0.4632, 0.8069], ["Sn", 0.4644, 0.155, 0.5199], ["O", 0.2719, 0.1435, 0.9117], ["O", 0.968, 0.2577, 0.1865], ["O", 0.9308, 0.4706, 0.8953], ["O", 0.0628, 0.1083, 0.0758], ["O", 0.9423, 0.8811, 0.6908], ["Sn", 0.8758, 0.5179, 0.5878], ["O", 0.3716, 0.193, 0.657], ["O", 0.4444, 0.2688, 0.38], ["Sn", 0.1281, 0.735, 0.3631], ["O", 0.8258, 0.6091, 0.4514], ["O", 0.8694, 0.4641, 0.1933], ["O", 0.1485, 0.7829, 0.202], ["O", 0.2595, 0.7758, 0.6283], ["Zr", 0.7722, 0.3693, 0.841], ["O", 0.4238, 0.6982, 0.8215], ["O", 0.3963, 0.9102, 0.9932], ["O", 0.0536, 0.5791, 0.3431], ["Zr", 0.9994, 0.7914, 0.0892], ["Zr", 0.5461, 0.4152, 0.9887], ["Zr", 0.971, 0.9918, 0.4553], ["O", 0.6777, 0.5813, 0.6048], ["O", 0.7525, 0.9665, 0.7674], ["O", 0.3818, 0.4529, 0.9601], ["O", 0.5895, 0.0981, 0.397], ["Zr", 0.567, 0.9906, 0.041], ["O", 0.8391, 0.0715, 0.5523], ["Sn", 0.0095, 0.6205, 0.8564], ["O", 0.5095, 0.0604, 0.8742], ["O", 0.312, 0.5007, 0.2027], ["O", 0.8187, 0.3946, 0.6808], ["O", 0.0399, 0.074, 0.3314], ["O", 0.8859, 0.94, 0.1199], ["Zr", 0.5518, 0.5962, 0.7222], ["Sn", 0.2749, 0.8671, 0.1181], ["O", 0.1573, 0.2921, 0.3493], ["O", 0.7169, 0.7157, 0.3068], ["Zr", 0.8719, 0.6161, 0.2855], ["Sn", 0.3594, 0.0713, 0.7821], ["O", 0.4249, 0.8344, 0.2059], ["O", 0.0498, 0.6355, 0.033], ["Zr", 0.3982, 0.86, 0.5454], ["Zr", 0.6464, 0.6902, 0.4695], ["O", 0.0758, 0.8451, 0.4867], ["Sn", 0.5911, 0.2286, 0.261], ["O", 0.6904, 0.3323, 0.3593], ["O", 0.9685, 0.0609, 0.88], ["Zr", 0.2475, 0.5211, 0.0405], ["Zr", 0.3814, 0.5877, 0.4778], ["O", 0.8644, 0.2748, 0.9799], ["O", 0.671, 0.6996, 0.815], ["O", 0.0524, 0.5063, 0.5838], ["Zr", 0.7219, 0.6578, 0.9861], ["Sn", 0.4586, 0.7414, 0.9872], ["O", 0.2047, 0.9735, 0.7801], ["O", 0.1763, 0.542, 0.8552], ["Sn", 0.1325, 0.0469, 0.9279], ["O", 0.1267, 0.4021, 0.0643], ["O", 0.5411, 0.3435, 0.1438], ["Sn", 0.2689, 0.6479, 0.7561], ["Sn", 0.9038, 0.0579, 0.7184], ["O", 0.8259, 0.7075, 0.1231], ["Sn", 0.1151, 0.8738, 0.6679], ["Sn", 0.9616, 0.3972, 0.0554], ["Sn", 0.7774, 0.8621, 0.2333], ["O", 0.8816, 0.7461, 0.9087], ["O", 0.728, 0.4831, 0.9857], ["O", 0.3728, 0.5462, 0.6545], ["O", 0.1305, 0.8916, 0.0111], ["Sn", 0.6576, 0.1148, 0.8101], ["O", 0.7152, 0.0667, 0.9855], ["O", 0.5572, 0.8755, 0.4361], ["Zr", 0.4648, 0.9736, 0.2942], ["O", 0.5541, 0.6025, 0.0257], ["O", 0.267, 0.0065, 0.2239], ["O", 0.5276, 0.5737, 0.4029], ["O", 0.9249, 0.3827, 0.4318], ["Sn", 0.6881, 0.9854, 0.5119], ["O", 0.7597, 0.1758, 0.2018], ["O", 0.4991, 0.1005, 0.1714], ["O", 0.8107, 0.9423, 0.3844], ["O", 0.0539, 0.0433, 0.6096], ["O", 0.6268, 0.2717, 0.8944], ["O", 0.6022, 0.0991, 0.6248], ["O", 0.2704, 0.4592, 0.436], ["Zr", 0.8712, 0.1209, 0.068], ["O", 0.8036, 0.1941, 0.7672], ["O", 0.2958, 0.7288, 0.4119], ["O", 0.4916, 0.7136, 0.5744], ["O", 0.2992, 0.6998, 0.0396], ["O", 0.375, 0.0147, 0.4509], ["O", 0.6324, 0.9428, 0.2046]]}, "structure_after_r2scan": {"lattice_angstrom": [[11.193, 0.338, -0.293], [0.338, 11.635, -0.084], [-0.293, -0.084, 11.638]], "sites_fractional": [["O", 0.9025, 0.6479, 0.7076], ["Sn", 0.1418, 0.1532, 0.2259], ["Sn", 0.3085, 0.357, 0.2839], ["O", 0.4044, 0.954, 0.6638], ["Sn", 0.8522, 0.3013, 0.3078], ["O", 0.7271, 0.8215, 0.5818], ["O", 0.2708, 0.2394, 0.1679], ["Sn", 0.0992, 0.432, 0.4475], ["O", 0.1255, 0.7376, 0.7852], ["O", 0.623, 0.8249, 0.0004], ["Sn", 0.804, 0.8015, 0.746], ["O", 0.9486, 0.776, 0.2736], ["O", 0.6424, 0.4932, 0.829], ["Sn", 0.4477, 0.1554, 0.5134], ["O", 0.2473, 0.1527, 0.8947], ["O", 0.9687, 0.2573, 0.1856], ["O", 0.8999, 0.5113, 0.91], ["O", 0.0603, 0.0971, 0.0793], ["O", 0.9446, 0.8833, 0.6929], ["Sn", 0.8749, 0.5168, 0.5922], ["O", 0.3481, 0.1969, 0.6443], ["O", 0.4413, 0.2693, 0.3781], ["Sn", 0.1209, 0.7363, 0.3609], ["O", 0.8265, 0.6067, 0.4498], ["O", 0.8659, 0.4554, 0.2216], ["O", 0.1466, 0.7768, 0.2024], ["O", 0.2651, 0.7667, 0.6271], ["Zr", 0.7794, 0.3601, 0.8389], ["O", 0.4286, 0.6921, 0.8246], ["O", 0.3967, 0.9079, 0.0113], ["O", 0.0537, 0.5803, 0.3478], ["Zr", 0.9932, 0.7872, 0.0796], ["Zr", 0.5545, 0.4132, 0.0004], ["Zr", 0.9723, 0.0037, 0.4596], ["O", 0.6868, 0.5743, 0.6005], ["O", 0.7465, 0.9724, 0.7635], ["O", 0.3871, 0.4617, 0.9653], ["O", 0.5824, 0.0912, 0.3953], ["Zr", 0.563, 0.9935, 0.0341], ["O", 0.8309, 0.0732, 0.5557], ["Sn", 0.0179, 0.6209, 0.8497], ["O", 0.4939, 0.0629, 0.8657], ["O", 0.3045, 0.5012, 0.2027], ["O", 0.8531, 0.3946, 0.6965], ["O", 0.0319, 0.0893, 0.3386], ["O", 0.8773, 0.9371, 0.1169], ["Zr", 0.5652, 0.6049, 0.7191], ["Sn", 0.2757, 0.8537, 0.1261], ["O", 0.1591, 0.2955, 0.3551], ["O", 0.7162, 0.7259, 0.3003], ["Zr", 0.8694, 0.6156, 0.2848], ["Sn", 0.3381, 0.0789, 0.768], ["O", 0.4185, 0.8262, 0.2359], ["O", 0.0812, 0.648, 0.0162], ["Zr", 0.3904, 0.8604, 0.5312], ["Zr", 0.65, 0.6935, 0.4625], ["O", 0.0767, 0.8512, 0.4841], ["Sn", 0.5926, 0.2192, 0.2623], ["O", 0.695, 0.3107, 0.3708], ["O", 0.9635, 0.0529, 0.8825], ["Zr", 0.2397, 0.5263, 0.0402], ["Zr", 0.3894, 0.587, 0.4757], ["O", 0.8865, 0.2673, 0.9663], ["O", 0.6751, 0.7119, 0.8097], ["O", 0.059, 0.5144, 0.5886], ["Zr", 0.7454, 0.6261, 0.9652], ["Sn", 0.4725, 0.7393, 0.9879], ["O", 0.2084, 0.9601, 0.7908], ["O", 0.1817, 0.5297, 0.8412], ["Sn", 0.1349, 0.0377, 0.9343], ["O", 0.1032, 0.4241, 0.0632], ["O", 0.5402, 0.3409, 0.1492], ["Sn", 0.2755, 0.6361, 0.7519], ["Sn", 0.8999, 0.0582, 0.7204], ["O", 0.8432, 0.6745, 0.1102], ["Sn", 0.12, 0.868, 0.6711], ["Sn", 0.9343, 0.4018, 0.066], ["Sn", 0.7794, 0.8693, 0.2372], ["O", 0.8908, 0.7546, 0.9087], ["O", 0.7478, 0.4444, 0.0203], ["O", 0.3923, 0.5424, 0.6525], ["O", 0.1297, 0.8852, 0.0131], ["Sn", 0.6428, 0.1196, 0.8071], ["O", 0.7071, 0.0765, 0.9788], ["O", 0.5534, 0.8757, 0.4374], ["Zr", 0.4546, 0.9801, 0.2872], ["O", 0.5803, 0.5995, 0.0263], ["O", 0.2631, 0.0066, 0.2198], ["O", 0.5343, 0.5791, 0.3962], ["O", 0.9328, 0.3729, 0.4474], ["Sn", 0.6829, 0.9836, 0.5138], ["O", 0.7641, 0.1738, 0.1977], ["O", 0.4925, 0.1054, 0.1647], ["O", 0.8107, 0.9473, 0.3877], ["O", 0.0556, 0.0433, 0.6181], ["O", 0.6138, 0.2842, 0.8775], ["O", 0.5887, 0.0999, 0.6224], ["O", 0.2759, 0.4638, 0.4348], ["Zr", 0.871, 0.1193, 0.0628], ["O", 0.7889, 0.1947, 0.7609], ["O", 0.2936, 0.7281, 0.4128], ["O", 0.4969, 0.715, 0.5717], ["O", 0.3182, 0.6947, 0.0459], ["O", 0.3625, 0.0201, 0.4406], ["O", 0.6241, 0.9421, 0.1998]]}, "run_times": ["r²SCAN and HSE06 on the channel's crystal in our DFT code (8 atoms): 8 s on 16 vCPUs (Intel Xeon).", "melt, quench and vibrations of the glass with PET-MAD, 6 runs (105 atoms): 2,007 to 2,516 s each on 4 vCPUs (AMD EPYC).", "r²SCAN relaxation of the glass in our DFT code, 6 runs (105 atoms): 172 to 466 s each on 16 vCPUs (AMD EPYC, Intel Xeon).", "levels of the glass in our DFT code, once with HSE06 and twice with dielectric-dependent PBE0, 6 runs (105 atoms): 337 to 797 s each on 16 vCPUs (AMD EPYC, Intel Xeon).", "melt and quench of the insulator on the channel with PET-MAD, 10 runs (279 atoms): 1,041 to 1,678 s each on 16 vCPUs (AMD EPYC).", "r²SCAN relaxation of the stack in our DFT code, 10 runs (375 atoms): 223 to 740 s each on 16 vCPUs (Intel Xeon)."]}